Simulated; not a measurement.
{"material": "amorphous Sc₂O₃", "defect": "interstitial N", "method": "These results are calculated by density functional theory, in the hybrid HSE06 unless a key names another functional. The film is modelled by 6 periodic cells, with no surface, which were chosen from 11 for a low energy and a wide gap. First the learned potential PET-MAD-S 1.6 quenched them from the melt at about 300 K/ps, with springs to keep hot anions from pairing. r²SCAN then aged each by keeping whichever of over 100 local disturbances lowered it, and r²SCAN+rVV10 relaxed it to zero stress. Plain r²SCAN then relaxed its atoms once more. Each site is a random hollow of a cell. The film only relaxes about the defect, and isn't melted or annealed with it, so an impurity that was there during growth may be bonded otherwise. The search can move the defect by a bond or more, and to another place at each charge. Our plane-wave PAW DFT code relaxed each charge at fixed volume and spin, first in r²SCAN (500 eV) from distorted starts and from the neighbouring charges' structures, and then in HSE06 (450 eV) from the best of those, at Γ. Spin–orbit coupling and zero-point motion are left out. Charged cells have Kumagai and Oba's correction, and vertical levels that of Gake et al., both in our own code, with the film's dielectric constants from perturbation theory in r²SCAN, at Γ in one to three of its cells.", "known_error": "In our tests, mostly on vacancies, H and main-group guests in oxides and nitrides, a site's thermodynamic level in HSE06 moved by 0.05 eV in VASP at the same structures (root mean square), by 0.2 in a cell four times as large, and by 0.2 with 60% more starts, which moved a mean of six sites by 0.1. Most hardly moved, and a few by 1 eV or more. Those starts moved HSE06's vertical levels by 0.4 eV, and formation energies in both HSE06 and r²SCAN by 0.2, apart from two sites in Si₃N₄. Where we compared them, HSE06's gaps of such cells lay from about 1.5 eV under measured ones (SiO₂ and AlN) to about 1 over (Nb₂O₅), so whether a level near an edge is in a real film's gap isn't settled.", "check_against_measurements": "In HSE06, eleven vertical levels in amorphous oxides were 0.9 eV from measured absorption, photoemission and detrapping energies (root mean square), which misses our bar of 0.6, though an absorption also has the attraction that these leave out. The error in a change was 1.2 eV, against 2.1 for predicting none. HSE06's thermodynamic levels in two silicate glasses failed against redox potentials in melts: under 80% of pairs were in order, and changes were worse than predicting none. A melt compensates each charge and these cells don't, and the errors follow the defect's charge, by about 1 eV for each unit.", "definitions": "A level is the Fermi level at which two relaxed charges are equal in energy, whatever barrier lies between them. A vertical level keeps the atoms of its first charge, and has no attraction between electron and hole. Each method's edges are its own highest filled and lowest empty levels of the same cell with nothing added. They can be tail states, and they and the film's own traps can lie on the miscoordinated atoms that a fast quench leaves. U is the level at which a charge gains an electron less that at which it loses one. It is given only at sites where every carrier is on or beside the defect, so its mean needn't be the difference of the mean levels. A carrier counts as spread if under about half of it lies in a sphere of 15 atoms' volume. So small a cell can't hold a shallow, hydrogen-like state. A state with no unpaired electron is spin-restricted. Each method has its own state of each charge, which is the lowest that it found, except that one with a spread carrier has to be 0.7 eV lower to count, and one with a carrier trapped elsewhere 0.5 eV. Charges that weren't tried can be lower, as the film itself can trap further carriers. A bond is any contact within 0.45 Å of the covalent radii's sum that no third atom bridges at over 80°. Formation energies have the Fermi level at the method's own valence edge, and exchange atoms with N₂ molecules. They leave out what the glass itself gained, where undoing the defect shows a gain. An atom's spin or share is that in its Voronoi cell.", "charges_tried": ["+1", "0", "−1", "−2", "−3"], "site": "4 of 6", "place_angstrom": [2.93, 0.54, 8.38], "the_host_cells_atoms_by_number_of_bonds_in_r2scan": {"O": {"3": 13, "4": 43, "5": 7}, "Sc": {"5": 8, "6": 32, "7": 2}}, "structure_before_relaxing_made_from_the_r2scan_host": {"lattice_angstrom": [[11.027, -0.122, -0.189], [-0.12, 10.62, 0.17], [-0.19, 0.171, 10.776]], "positions_angstrom": {"O1": [2.89, 3.08, 10.77], "O2": [1.71, 7.63, 6.31], "O3": [9.1, 9.19, 2.52], "O4": [2.95, 7.36, 9.34], "O5": [10.65, 0.15, 7.75], "O6": [8.34, 1.77, 1.38], "O7": [5.42, 10.42, 2.35], "O8": [5.38, 1.63, 0.07], "O9": [8.6, 3.64, 9.01], "O10": [4.48, 5.34, 0.27], "O11": [9.45, 4.36, 0.92], "O12": [4.14, 10.11, 10.25], "O13": [6.62, 3.95, 1.01], "O14": [6.63, 7.41, 5.62], "O15": [5.94, 8.07, 9.3], "O16": [0.76, 5.6, 4.47], "O17": [7.19, 2.51, 3.78], "O18": [2.58, 1.16, 2.16], "O19": [5.64, 10.41, 7.6], "O20": [5.43, 2.51, 8.28], "O21": [4.78, 2.36, 5.37], "O22": [0.58, 3.05, 1.67], "O23": [3.97, 7.84, 4.57], "O24": [7.42, 6.65, 0.58], "O25": [2.36, 10.09, 7.26], "O26": [10.72, 2.45, 6.21], "O27": [9.4, 1.03, 9.89], "O28": [2.3, 2.55, 6.88], "O29": [0.96, 5.65, 10.34], "O30": [1.84, 0.39, 9.85], "O31": [2.12, 5.39, 2.17], "O32": [0.4, 8.61, 9.09], "O33": [4.26, 7.55, 1.46], "O34": [9.73, 8.74, -0.01], "O35": [9.16, 7.34, 4.22], "O36": [3.1, 5.13, 5.84], "O37": [6.96, 10.06, 10.73], "O38": [10.52, 9.24, 5.62], "O39": [3.54, 4.68, 8.58], "O40": [1.35, 8.22, 3.77], "O41": [11.09, 0.06, 1.25], "O42": [9.83, 6.76, 6.66], "O43": [10.41, 6.72, 1.72], "O44": [6.25, 4.98, 9.05], "O45": [6.51, 7.95, 2.59], "O46": [0.88, 5.03, 7.56], "O47": [1.72, 0.42, 4.64], "O48": [4.54, 7.12, 7.3], "O49": [4.6, 2.7, 2.71], "O50": [0.0, 3.03, 9.31], "O51": [5.93, 4.58, 6.08], "O52": [9.88, 0.93, 3.95], "O53": [4.34, 10.42, 4.97], "O54": [9.8, 3.81, 3.63], "O55": [8.12, 8.81, 7.96], "O56": [1.45, 8.19, 0.75], "O57": [7.37, 5.39, 3.35], "O58": [1.94, 3.0, 3.96], "O59": [8.65, 4.44, 6.41], "O60": [4.61, 5.44, 3.57], "O61": [9.11, 6.43, 9.35], "O62": [7.87, 1.87, 6.7], "O63": [7.07, 10.08, 5.03], "Sc64": [2.46, 9.35, 9.08], "Sc65": [-0.14, 10.44, 10.15], "Sc66": [5.54, 8.98, 0.95], "Sc67": [8.99, 9.73, 4.45], "Sc68": [4.95, 6.31, 5.55], "Sc69": [5.68, 6.03, 1.89], "Sc70": [2.48, 6.34, 7.51], "Sc71": [3.37, 0.88, 0.34], "Sc72": [5.64, 3.76, 4.16], "Sc73": [2.7, 3.39, 2.0], "Sc74": [1.22, 3.93, 5.71], "Sc75": [6.25, 1.68, 1.88], "Sc76": [0.05, 4.94, 2.54], "Sc77": [2.6, 6.38, 3.9], "Sc78": [10.13, 2.63, 0.06], "Sc79": [8.93, -0.09, 0.85], "Sc80": [6.15, 0.87, 5.85], "Sc81": [5.58, 9.08, 4.0], "Sc82": [7.86, 8.22, 9.87], "Sc83": [9.63, 1.86, 7.99], "Sc84": [1.66, 4.04, 9.36], "Sc85": [8.2, 3.71, 2.39], "Sc86": [0.03, 7.37, 5.23], "Sc87": [7.08, 3.67, 7.59], "Sc88": [2.77, 6.6, 0.54], "Sc89": [10.04, 8.7, 7.46], "Sc90": [0.25, 8.77, 2.19], "Sc91": [6.23, 8.53, 7.34], "Sc92": [-0.27, 7.25, 10.59], "Sc93": [9.09, 2.5, 4.99], "Sc94": [2.58, 9.24, 5.36], "Sc95": [3.46, 1.41, 4.06], "Sc96": [4.05, 3.46, 6.97], "Sc97": [4.89, 3.71, 10.18], "Sc98": [5.78, 0.57, 9.27], "Sc99": [9.92, 5.15, 7.85], "Sc100": [8.43, 7.24, 2.36], "Sc101": [8.11, 6.07, 5.29], "Sc102": [7.8, 5.11, 10.37], "Sc103": [4.82, 6.47, 9.22], "Sc104": [1.11, 0.87, 6.58], "Sc105": [0.62, 1.41, 3.02], "N106": [2.93, 0.54, 8.38]}}, "gap_in_hse06_ev": 5.51, "gap_in_r2scan_ev": 4.25, "levels": [{"charges": "+1/0", "above_valence_edge_in_hse06_ev": 3.03, "below_conduction_edge_in_hse06_ev": 2.49, "above_valence_edge_in_r2scan_ev": 2.05}, {"charges": "0/−1", "above_valence_edge_in_hse06_ev": 3.06, "below_conduction_edge_in_hse06_ev": 2.45, "above_valence_edge_in_r2scan_ev": 2.28, "notes_on_hse06": ["Here neither charge is the lowest anywhere in the gap."]}, {"charges": "−1/−2", "above_valence_edge_in_hse06_ev": 2.82, "below_conduction_edge_in_hse06_ev": 2.7, "above_valence_edge_in_r2scan_ev": 2.03, "notes_on_hse06": ["Here neither charge is the lowest anywhere in the gap."]}, {"charges": "−2/−3", "above_valence_edge_in_hse06_ev": 2.59, "below_conduction_edge_in_hse06_ev": 2.92, "above_valence_edge_in_r2scan_ev": 1.86}, {"charges": "0/−2", "above_valence_edge_in_hse06_ev": 2.94, "below_conduction_edge_in_hse06_ev": 2.58, "above_valence_edge_in_r2scan_ev": 2.15, "notes_on_hse06": ["Here neither charge is the lowest anywhere in the gap."]}, {"charges": "−1/−3", "above_valence_edge_in_hse06_ev": 2.71, "below_conduction_edge_in_hse06_ev": 2.81, "above_valence_edge_in_r2scan_ev": 1.94}, {"charges": "+1/−3", "above_valence_edge_in_hse06_ev": 2.87, "below_conduction_edge_in_hse06_ev": 2.64, "above_valence_edge_in_r2scan_ev": 2.05}], "vertical_levels": [{"from_charge": "+1", "to_charge": "0", "above_valence_edge_in_hse06_ev": 5.14, "below_conduction_edge_in_hse06_ev": 0.37}, {"from_charge": "0", "to_charge": "+1", "above_valence_edge_in_hse06_ev": 0.72, "below_conduction_edge_in_hse06_ev": 4.8}, {"from_charge": "0", "to_charge": "−1", "above_valence_edge_in_hse06_ev": 4.66, "below_conduction_edge_in_hse06_ev": 0.85}, {"from_charge": "−1", "to_charge": "0", "above_valence_edge_in_hse06_ev": 1.44, "below_conduction_edge_in_hse06_ev": 4.07}, {"from_charge": "−2", "to_charge": "−1", "above_valence_edge_in_hse06_ev": 0.65, "below_conduction_edge_in_hse06_ev": 4.86}, {"from_charge": "−2", "to_charge": "−3", "above_valence_edge_in_hse06_ev": 3.92, "below_conduction_edge_in_hse06_ev": 1.59}, {"from_charge": "−3", "to_charge": "−2", "above_valence_edge_in_hse06_ev": 1.33, "below_conduction_edge_in_hse06_ev": 4.19}], "u_by_charge_in_hse06_ev": {"0": 0.03, "−1": -0.24, "−2": -0.22}, "states_in_hse06": [{"charge": "+1", "unpaired_electrons": 2, "carriers": "on or beside the defect", "lowest_of_the_charges_tried_at_fermi_levels": "below 2.87 eV", "formation_energy_in_hse06_ev": 0.59, "formation_energy_in_r2scan_ev": 1.3, "correction_included_in_hse06_ev": 0.13, "bonds_of_the_added_N": "O at 1.23, Sc at 2.19 Å", "new_bonds_between_anions": ["O25–N106 at 1.23 Å"], "atoms_with_most_spin": [{"atom": "N106", "spin": 1.33}, {"atom": "O25", "spin": 0.48, "from_the_added_atom_angstrom": 1.2, "bonds": "N at 1.23, Sc at 2.22, Sc at 2.27 Å"}], "other_minima": [{"uncorrected_energy_over_this_in_hse06_ev": 0.3, "unpaired_electrons": 2}], "unpaired_electrons_tried_in_either_method": [0, 2], "starts": {"HSE06": 2, "r²SCAN": 23}, "largest_force_ev_per_angstrom": 0.043, "relaxed_positions_of_atoms_that_moved_over_0.15_angstrom": {"O5": [10.49, 0.12, 7.66], "O12": [4.13, 10.12, 10.41], "O25": [2.16, 10.47, 6.92], "O28": [2.28, 2.89, 7.22], "O30": [1.75, 0.35, 10.06], "O47": [1.65, 0.32, 4.4], "O52": [9.99, 0.87, 4.22], "Sc64": [2.39, 9.13, 9.8], "Sc84": [1.75, 3.92, 9.09], "Sc88": [2.78, 6.36, 0.54], "Sc94": [2.55, 9.18, 5.09], "Sc104": [0.34, 0.63, 6.0], "N106": [2.94, -0.59, 7.69]}}, {"charge": "0", "unpaired_electrons": 1, "carriers": "on or beside the defect", "formation_energy_in_hse06_ev": 3.61, "formation_energy_in_r2scan_ev": 3.35, "bonds_of_the_added_N": "O at 1.37, Sc at 2.29, Sc at 2.40 Å", "new_bonds_between_anions": ["O28–N106 at 1.37 Å"], "atoms_with_most_spin": [{"atom": "N106", "spin": 0.77}, {"atom": "O28", "spin": 0.16, "from_the_added_atom_angstrom": 1.4, "bonds": "N at 1.37, Sc at 2.07, Sc at 2.18, Sc at 2.20, Sc at 2.75 Å"}], "other_minima": [{"uncorrected_energy_over_this_in_hse06_ev": 0.25, "unpaired_electrons": 1}], "unpaired_electrons_tried_in_either_method": [1, 3], "starts": {"HSE06": 2, "r²SCAN": 29}, "largest_force_ev_per_angstrom": 0.01, "relaxed_positions_of_atoms_that_moved_over_0.15_angstrom": {"O9": [8.48, 3.58, 9.09], "O28": [2.36, 2.42, 6.41], "O50": [-0.14, 3.25, 9.26], "Sc74": [1.12, 4.0, 5.58], "Sc104": [0.96, 0.73, 6.5], "N106": [2.16, 2.22, 7.76]}}, {"charge": "−1", "unpaired_electrons": 0, "carriers": "on or beside the defect", "formation_energy_in_hse06_ev": 6.67, "formation_energy_in_r2scan_ev": 5.62, "correction_included_in_hse06_ev": 0.0, "bonds_of_the_added_N": "O at 1.50, Sc at 2.08, Sc at 2.19, Sc at 2.23 Å", "new_bonds_between_anions": ["O28–N106 at 1.50 Å"], "other_minima": [{"uncorrected_energy_over_this_in_hse06_ev": 0.87, "unpaired_electrons": 2}], "unpaired_electrons_tried_in_either_method": [0, 2], "starts": {"HSE06": 3, "r²SCAN": 26}, "largest_force_ev_per_angstrom": 0.013, "relaxed_positions_of_atoms_that_moved_over_0.15_angstrom": {"O9": [8.45, 3.56, 9.12], "O28": [2.36, 2.5, 6.24], "O50": [-0.17, 3.27, 9.22], "O51": [6.12, 4.71, 6.01], "O58": [1.85, 3.05, 3.86], "Sc74": [1.08, 3.98, 5.6], "Sc84": [1.71, 3.87, 9.19], "Sc95": [3.4, 1.53, 4.19], "N106": [2.35, 2.32, 7.73]}}, {"charge": "−2", "unpaired_electrons": 1, "carriers": "on or beside the defect", "formation_energy_in_hse06_ev": 9.49, "formation_energy_in_r2scan_ev": 7.66, "correction_included_in_hse06_ev": 0.01, "bonds_of_the_added_N": "Sc at 2.10, Sc at 2.17, Sc at 2.21, Sc at 2.45 Å", "atoms_with_most_spin": [{"atom": "N106", "spin": 0.82}], "other_minima": [{"uncorrected_energy_over_this_in_hse06_ev": 0.14, "unpaired_electrons": 1}], "unpaired_electrons_tried_in_either_method": [1], "starts": {"HSE06": 2, "r²SCAN": 21}, "largest_force_ev_per_angstrom": 0.029, "relaxed_positions_of_atoms_that_moved_over_0.15_angstrom": {"O1": [2.94, 3.44, 11.15], "O2": [1.43, 7.95, 6.42], "O3": [8.65, 9.43, 2.64], "O4": [3.17, 7.4, 9.34], "O5": [10.95, 0.37, 7.58], "O6": [8.1, 1.59, 1.5], "O7": [5.52, 10.32, 2.53], "O8": [5.23, 1.57, 0.02], "O9": [8.69, 3.75, 8.69], "O10": [4.83, 5.56, 0.09], "O11": [9.41, 3.93, 0.84], "O12": [3.9, 10.07, 10.65], "O13": [6.47, 3.8, 1.1], "O15": [6.44, 7.71, 8.62], "O16": [0.87, 5.72, 4.31], "O17": [7.13, 2.39, 3.91], "O18": [2.35, 0.57, 2.37], "O19": [5.9, 10.44, 7.67], "O21": [4.69, 2.27, 5.46], "O22": [0.73, 3.11, 1.93], "O24": [7.56, 6.49, 0.51], "O25": [3.0, 10.05, 7.97], "O26": [10.44, 3.21, 6.47], "O28": [2.12, 2.93, 7.01], "O29": [1.14, 5.65, 10.09], "O30": [1.33, 0.08, 10.51], "O31": [2.02, 5.48, 1.99], "O33": [4.11, 7.41, 1.67], "O34": [9.78, 8.72, 0.17], "O35": [9.3, 6.96, 3.72], "O36": [3.01, 5.23, 6.01], "O37": [6.94, 9.5, 10.92], "O38": [10.3, 9.22, 5.23], "O40": [1.26, 8.4, 3.35], "O41": [10.74, 0.45, 1.54], "O42": [9.74, 6.82, 6.33], "O43": [10.3, 6.43, 1.35], "O45": [6.5, 7.73, 2.58], "O46": [0.82, 5.22, 7.55], "O47": [2.19, 0.25, 5.4], "O48": [4.17, 7.35, 7.07], "O49": [4.49, 2.45, 2.79], "O50": [0.08, 2.89, 9.57], "O51": [5.64, 4.6, 6.1], "O52": [10.07, 1.39, 4.25], "O53": [4.64, 10.31, 5.16], "O54": [9.61, 4.03, 3.6], "O55": [8.73, 9.07, 8.11], "O56": [1.7, 7.98, 0.65], "O57": [7.01, 5.08, 3.43], "O58": [2.06, 2.85, 4.15], "O59": [8.27, 4.64, 6.19], "O60": [4.32, 5.17, 3.4], "O61": [9.24, 6.36, 9.25], "O63": [7.26, 10.04, 5.29], "Sc64": [2.33, 9.16, 9.73], "Sc65": [-0.55, 10.27, 9.73], "Sc66": [5.42, 8.95, 1.13], "Sc67": [9.01, 10.29, 4.33], "Sc68": [4.69, 6.32, 5.48], "Sc69": [5.8, 5.92, 1.89], "Sc70": [2.31, 6.52, 7.58], "Sc71": [3.17, 1.18, 0.37], "Sc73": [2.84, 3.72, 2.41], "Sc74": [1.22, 4.21, 5.72], "Sc75": [6.1, 1.59, 1.82], "Sc77": [2.72, 7.02, 3.12], "Sc78": [10.42, 2.26, 0.34], "Sc79": [8.73, -0.15, 0.78], "Sc81": [5.83, 8.96, 4.12], "Sc82": [7.96, 8.08, 9.8], "Sc83": [9.69, 2.05, 8.02], "Sc84": [1.73, 3.86, 9.19], "Sc85": [8.1, 3.55, 2.36], "Sc86": [0.06, 7.53, 4.76], "Sc88": [2.93, 6.24, 0.3], "Sc89": [10.44, 8.57, 7.07], "Sc90": [1.02, 9.64, 1.79], "Sc91": [6.98, 8.86, 7.1], "Sc92": [-0.12, 7.15, 10.56], "Sc93": [9.0, 2.89, 5.13], "Sc94": [3.13, 9.15, 6.1], "Sc95": [3.53, 1.12, 4.17], "Sc98": [4.77, 0.65, 8.9], "Sc99": [9.83, 5.15, 7.5], "Sc100": [8.64, 7.54, 1.98], "Sc101": [8.04, 6.15, 4.94], "Sc102": [8.04, 5.02, 10.25], "Sc103": [4.97, 6.46, 8.9], "Sc104": [1.81, 0.98, 7.26], "Sc105": [0.66, 1.61, 3.27], "N106": [2.87, 1.68, 9.07]}}, {"charge": "−3", "unpaired_electrons": 0, "lowest_of_the_charges_tried_at_fermi_levels": "above 2.87 eV", "formation_energy_in_hse06_ev": 12.08, "formation_energy_in_r2scan_ev": 9.51, "correction_included_in_hse06_ev": 0.24, "bonds_of_the_added_N": "Sc at 2.02, Sc at 2.09, Sc at 2.20, Sc at 2.30, Sc at 2.68 Å", "unpaired_electrons_tried_in_either_method": [0], "starts": {"HSE06": 1, "r²SCAN": 9}, "largest_force_ev_per_angstrom": 0.02, "relaxed_positions_of_atoms_that_moved_over_0.15_angstrom": {"O1": [2.92, 3.5, 11.19], "O2": [1.43, 7.97, 6.44], "O3": [8.64, 9.46, 2.65], "O4": [3.21, 7.42, 9.37], "O5": [10.97, 0.37, 7.59], "O6": [8.06, 1.61, 1.5], "O7": [5.5, 10.33, 2.57], "O9": [8.73, 3.77, 8.66], "O10": [4.84, 5.6, 0.11], "O11": [9.36, 3.93, 0.8], "O12": [3.87, 10.12, 10.69], "O13": [6.38, 3.82, 1.2], "O15": [6.54, 7.58, 8.57], "O16": [0.87, 5.77, 4.3], "O17": [7.13, 2.44, 3.91], "O18": [2.29, 0.57, 2.42], "O19": [5.89, 10.31, 7.73], "O20": [5.58, 2.32, 7.85], "O21": [4.63, 2.28, 5.43], "O22": [0.7, 3.15, 1.91], "O24": [7.57, 6.49, 0.51], "O25": [3.02, 10.05, 8.02], "O26": [10.45, 3.25, 6.44], "O27": [9.26, 1.01, 9.82], "O28": [2.07, 2.94, 6.98], "O29": [1.17, 5.67, 10.07], "O30": [1.3, 0.09, 10.5], "O31": [2.02, 5.51, 2.0], "O33": [4.09, 7.43, 1.7], "O34": [9.77, 8.74, 0.19], "O35": [9.3, 6.99, 3.71], "O36": [3.01, 5.22, 6.03], "O37": [6.92, 9.49, 10.92], "O38": [10.28, 9.25, 5.23], "O39": [3.63, 4.8, 8.62], "O40": [1.24, 8.42, 3.36], "O41": [10.72, 0.49, 1.49], "O42": [9.74, 6.86, 6.33], "O43": [10.29, 6.43, 1.34], "O44": [6.31, 4.75, 9.12], "O45": [6.5, 7.76, 2.59], "O46": [0.82, 5.25, 7.54], "O47": [2.21, 0.27, 5.49], "O48": [4.18, 7.34, 7.1], "O49": [4.46, 2.45, 2.82], "O50": [0.14, 2.86, 9.55], "O51": [5.63, 4.58, 6.13], "O52": [10.05, 1.4, 4.23], "O53": [4.63, 10.32, 5.2], "O54": [9.61, 4.05, 3.57], "O55": [8.76, 9.1, 8.14], "O56": [1.7, 8.0, 0.67], "O57": [7.01, 5.12, 3.46], "O58": [2.01, 2.87, 4.14], "O59": [8.28, 4.66, 6.17], "O60": [4.31, 5.19, 3.42], "O61": [9.26, 6.37, 9.24], "O62": [8.0, 1.95, 6.68], "O63": [7.23, 10.06, 5.34], "Sc64": [2.33, 9.17, 9.76], "Sc65": [-0.58, 10.27, 9.74], "Sc66": [5.4, 8.98, 1.15], "Sc67": [8.97, 10.31, 4.36], "Sc68": [4.67, 6.29, 5.51], "Sc70": [2.32, 6.52, 7.61], "Sc71": [3.12, 1.23, 0.19], "Sc73": [2.83, 3.73, 2.43], "Sc74": [1.23, 4.23, 5.71], "Sc75": [6.06, 1.61, 1.86], "Sc77": [2.7, 7.04, 3.15], "Sc78": [10.42, 2.29, 0.3], "Sc79": [8.71, -0.11, 0.79], "Sc80": [6.19, 1.0, 6.08], "Sc81": [5.8, 8.99, 4.16], "Sc82": [7.96, 8.09, 9.81], "Sc83": [9.73, 2.06, 7.98], "Sc84": [1.81, 3.82, 9.15], "Sc85": [8.07, 3.57, 2.35], "Sc86": [0.05, 7.56, 4.77], "Sc88": [2.93, 6.26, 0.31], "Sc89": [10.47, 8.61, 7.08], "Sc90": [1.01, 9.68, 1.79], "Sc91": [7.01, 8.83, 7.09], "Sc92": [-0.11, 7.15, 10.55], "Sc93": [9.0, 2.9, 5.11], "Sc94": [3.14, 9.18, 6.15], "Sc95": [3.49, 1.11, 4.19], "Sc97": [4.86, 3.78, 10.33], "Sc98": [4.77, 0.69, 8.9], "Sc99": [9.84, 5.18, 7.48], "Sc100": [8.64, 7.57, 1.97], "Sc101": [8.03, 6.18, 4.93], "Sc102": [8.05, 5.04, 10.21], "Sc103": [4.98, 6.44, 8.91], "Sc104": [1.88, 1.01, 7.39], "Sc105": [0.63, 1.65, 3.24], "N106": [3.07, 1.9, 9.01]}}]}